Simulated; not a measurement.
{"formula": "Ba2MnO3", "space_group": "C2/c", "property": "lattice thermal conductivity", "of": {"temperature_K": 600}, "method": {"name": "the phonons' Boltzmann equation with three-phonon, four-phonon and isotope scattering but none by spins, and wave-like tunnelling between branches, on forces from r²SCAN+U", "program": "The DFT code, phono3py 4.13 and FourPhonon 1.3, with our own scripts for the force constants", "known_error": "In our tests near 300 K, some in PBEsol, crystals that were too anharmonic for this method or had imaginary modes came out at 0.3 to 4 times the measured value."}, "notes": ["The forces are those of the antiferromagnetic state that was calculated, at 0 K. Heat that the spins carry is left out, and so is their scattering of phonons. That scattering would lower the lattice's part, above all where the spins are disordered. In our test at 300 K, MnF₂, MnO and MnTe, and NiO and Fe₂O₃ with a U, came out at 0.7 to 1.4 times their measured conductivities, but Cr₂O₃ at 3.4 times.", "An element's sites are numbered in the order in which the structure lists them.", "Wavevectors q are in the reciprocal axes of the conventional cell.", "The remaining notes are on the crystal's structure and ground state.", "A measured crystal that otherwise matches it is reported with a distortion to a lower symmetry, which the calculated one lacks.", "In our tests on oxides of divalent Mn or Ni, the gap in r²SCAN with a U was mostly too narrow, by up to 1.8 eV.", "r²SCAN+U can choose the wrong magnetic order, or give one to a crystal that really has none."], "caution": "Some of these results are doubtful; see the notes after them.", "values": {"conductivity_W_per_m_K": null}, "structure": {"cell": {"a": 5.825, "b": 11.6, "c": 12.696, "beta": 93.76}, "sites": [["Ba", "8f", 0.2292, 0.2056, 0.3498], ["Ba", "8f", 0.2353, 0.1052, 0.9262], ["Mn", "8f", 0.2156, 0.4967, 0.8323], ["O", "4e", 0, 0.005, 0.25], ["O", "4e", 0, 0.3929, 0.25], ["O", "8f", 0.1842, 0.3268, 0.8683], ["O", "8f", 0.2276, 0.0979, 0.5357]], "relaxed_in": "r²SCAN+U (U = 1.7 eV on Mn)", "starting_structure": "a measured one from the Crystallography Open Database"}, "ground_state": {"method": "r²SCAN+U", "program": "dft", "energy_above_hull_meV_per_atom": 0, "magnetic_order": "antiferromagnetic"}, "notes_on_the_results": {"notes": ["The conductivity isn't settled, since at 600 K the calculated widths of its phonons are on average 9.0% of their frequencies, and we trust this perturbation theory only up to 8%. The fitted force constants give no imaginary phonon.", "The solution itself came to 1.16 W/(m K), as a mean over directions. That and the figures below may be far off, and count as no values. In our tests, crystals that were too anharmonic mostly came out at 0.4 to 0.9 times their measured conductivities, but CuI at 4 times. The force constants were fitted to the forces in 70 randomly displaced supercells, with Born charges found by perturbation theory with PBEsol+U, on the crystal as relaxed in that, with a U of 3.9 eV on Mn.", "By direction, the solution came to 1.03 W/(m K) along a, 1.15 along b and 1.30 along c.", "The heat capacity is 2.25 MJ/(m³ K). In displacements as large as classical thermal motion's, the cubic forces are 28% of the harmonic ones. The strongest bonds set that figure, which says little of a loosely held atom. Over all the modes, most of which carry little heat, the phonons' widths are on average 9.0% of their frequencies. Four-phonon collisions make 15% of the scattering of those that carry the heat.", "Half of the heat is carried by phonons below 42 cm⁻¹, and nine tenths below 155, in a spectrum that reaches 602 and whose widest gap runs from 514 to 583. Half is carried by free paths of over 13 nm, in modes that hold 0.47% of the heat capacity. Half is carried by phonons that are faster than 2.3 km/s, and half by those that live longer than 3.7 ps. These medians follow whichever modes still carry the heat, so more scattering can raise them.", "By frequency, in steps of 50 cm⁻¹ from zero, the shares of the heat are 61, 23, 5, 2, 2 and 2%, with 5% above 300. By branch, counted from the lowest at each wavevector, the first 6 carry 19, 26, 18, 4, 11 and 1%, and the other 66 together 20%.", "These are the 8 modes with the largest shares of the heat on this mesh of 270 wavevectors, each with its number of equivalent wavevectors, its frequency, speed and lifetime, and their joint share: branch 3 at q = (0, 1/5, 0), ×2, 29 cm⁻¹, 5.0 km/s, 13 ps, 4.5%; branch 3 at q = (1/9, 0, 0), ×2, 24 cm⁻¹, 3.8 km/s, 14 ps, 3.4%; branch 3 at q = (1/9, 1/5, 0), ×4, 37 cm⁻¹, 4.2 km/s, 6.2 ps, 3.2%; branch 2 at q = (1/9, 0, 0), ×2, 17 cm⁻¹, 2.8 km/s, 24 ps, 3.2%; branch 5 at q = (0, 1/5, 1/3), ×4, 51 cm⁻¹, 4.5 km/s, 3.5 ps, 2.7%; branch 2 at q = (0, 1/5, 1/3), ×4, 28 cm⁻¹, 2.6 km/s, 9.3 ps, 2.3%; branch 2 at q = (1/9, 1/5, 0), ×4, 23 cm⁻¹, 2.6 km/s, 12 ps, 2.3%; branch 2 at q = (0, 0, 1/3), ×2, 23 cm⁻¹, 2.6 km/s, 12 ps, 2.2%. The modes nearest Γ also stand for the longer waves that the mesh misses, so their shares, and those of the lowest frequencies, depend on the mesh.", "It would be 11% higher without four-phonon scattering, the same with one isotope of each element, and the same by relaxation times. Tunnelling between modes gives 40% of it, or 0.46 W/(m K), which is left out of the shares of the heat above. Our own correction for the longest sound waves, which phono3py's mesh samples poorly, gives 10% of the conductivity. In grains of 100 nm, whose walls scatter every phonon, it is 1.05 W/(m K), or 91% as much. That includes 0.46 W/(m K) of tunnelling, which was calculated again with the walls' scattering added to the modes' widths. Of the heat in those grains, tunnelling aside, half is carried below 46 cm⁻¹ and nine tenths below 191, and the lowest three branches carry 58%. With tunnelling, the conductivity within such a grain is 0.93 W/(m K) along a, 1.02 along b and 1.19 along c. Tunnelling isn't calculated again for the mean values without four-phonon scattering and with one isotope of each element, but is held at 0.46 W/(m K).", "By the fitted force constants, the lowest optical mode at Γ is 56 cm⁻¹, moving the atoms mostly along a, with 77% of its kinetic energy on Ba (42% on Ba1 and 35% on Ba2) and 15% on Mn; and the lowest mode of the waves that double the cell, at q = (0, 0, 1/2), is 34 cm⁻¹, with 77% of its kinetic energy on Ba (39% on Ba1 and 38% on Ba2), 13% on Mn and 10% on O. Under 40 cm⁻¹ the fit can be off by tens of cm⁻¹, and can hide a weak instability. A mode can be low because its atoms are heavy, so these shares needn't show which atom is held most loosely.", "At 600 K its phonons are strongly damped. Heat then also shifts their frequencies, which is left out, and can change the value by a third or more.", "A separate calculation of its harmonic spectrum, by frozen waves, found no imaginary mode at its own wavevectors.", "The remaining notes are on the crystal's structure and ground state.", "The crystal's relaxation began in space group Cc with 24 atoms in the primitive cell, and ended within 0.03 Å of the higher symmetry of space group C2/c."]}, "run_times": {"this_property": ["Drawing of randomly displaced supercells: 2 s on 4 vCPUs (AMD EPYC).", "r²SCAN+U single point, 74 runs (spin-polarised): from 13 s (72 atoms, 2 k-points) to 95 s (120 atoms, 6 k-points) on 16 vCPUs (AMD EPYC), summing to 41 min.", "PBEsol+U single point (24 atoms, 24 k-points, spin-polarised): 28 s on 4 vCPUs (AMD EPYC).", "PBEsol+U single point (24 atoms, 120 k-points, spin-polarised): 40 s on 16 vCPUs (AMD EPYC).", "PBEsol+U relaxation (24 atoms, 24 k-points, spin-polarised, 6 steps): 28 s on 16 vCPUs (AMD EPYC).", "PBEsol+U single point with band energies, 3 runs (24 atoms, 120 k-points, spin-polarised): from 39 s (bands at 22 k-points) to 85 s (bands at 80 k-points) on 16 vCPUs (AMD EPYC), summing to 2.8 min.", "PBEsol+U DFPT permittivity and Born charges with their ground state (24 atoms, 40 k-points, further k-points of its own for the field's response, spin-polarised): 89 s on 16 vCPUs (AMD EPYC).", "phono3py and FourPhonon, phonon Boltzmann transport with three-phonon scattering and randomly sampled four-phonon processes, after a fit of force constants to given forces (24 atoms, 270 three-phonon q-points): 12 min on 16 vCPUs (AMD EPYC).", "Together these used 16 vCPU-hours."]}}